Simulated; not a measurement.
{"formula": "Yb3Pd2Ga9", "space_group": "Immm", "property": "Bader charges", "method": {"name": "r²SCAN, with Bader's analysis of the density", "program": "our DFT code", "known_error": "In our tests on over 100 crystals, our DFT code's and VASP's mean charges of an element differed by 0.01 e in the median, and by about 0.3 e at most, in perchlorates, where our DFT code's match a calculation with all the electrons."}, "notes": ["Sites are numbered by element in the order of the structure's list, and are given only where an element's atoms differ by 0.05 e or more.", "A Bader charge is not an oxidation state: in a salt it's usually smaller, and in an alloy it also counts how the atoms share the space.", "Our own script averages the atoms' charges, and gives any maximum of the density on a bond between two like atoms of a non-metal or metalloid to those atoms.", "Electrons between the atoms, as in an electride, count as an atom's unless the density has a maximum there.", "The values leave out spin–orbit coupling.", "The remaining notes are on the crystal's structure and ground state.", "r²SCAN binds trivalent Yb too weakly, by about 0.6 eV for each Yb atom beyond its usual error, and divalent YbCl₂ by 0.4, in our tests against measurement. It also puts Yb's filled 4f levels too high, which narrows the gap of a compound of divalent Yb or closes it."], "caution": "The crystal's structure or ground state is in some doubt; see the notes after the results.", "structure": {"cell": {"a": 4.222, "b": 9.548, "c": 12.441}, "sites": [["Yb", "2a", 0, 0, 0], ["Yb", "4i", 0, 0, 0.299], ["Pd", "4h", 0, 0.182, 0.5], ["Ga", "2d", 0.5, 0, 0.5], ["Ga", "8l", 0, 0.2817, 0.1379], ["Ga", "8l", 0, 0.3668, 0.3447]], "relaxed_in": "r²SCAN", "starting_structure": "a calculated one from the Materials Project"}, "values": {"mean_charges_e": {"Yb": 1.38, "Pd": -0.79, "Ga": -0.28}, "charges_of_unlike_sites_e": {"Ga1": 0.05, "Ga2": -0.24, "Ga3": -0.41}, "mean_basin_volumes_Å3": {"Yb": 16.0, "Pd": 19.8, "Ga": 18.1}}, "ground_state": {"method": "r²SCAN", "program": "our DFT code", "energy_above_hull_meV_per_atom": 0, "magnetic_order": "none"}, "notes_on_the_results": {"notes": ["The remaining notes are on the crystal's structure and ground state.", "Spin–orbit coupling takes the ground state's density of states at the Fermi level from 0.56 to 1.77 per eV per atom. So large a change may come from a sharp peak, and is then unreliable."]}, "run_times": {"this_property": ["Our DFT code, r²SCAN single point with Bader charges (14 atoms, 400 k-points): 27 s on 16 vCPUs (AMD EPYC)."]}}